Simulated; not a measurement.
{"formula": "YSc3Mg2", "space_group": "P4/mmm", "property": "magnetic ground state among collinear orders", "method": {"name": "r²SCAN", "program": "dft", "known_error": "On metals with no moment on V to Ni or in an f shell in our tests, it told rightly whether a magnet has a net moment or is an antiferromagnet in 4 of 7, gave moments to 7 of 18 that have no magnetic order, and made weak magnets' moments several times too large. Its competing phases and elements may have used any of our builds. Put on one zero, their energies agreed within 0.13 meV per atom in nine of ten, but about one magnetic run in fifty ended in another state."}, "notes": ["The moments are spins alone, and a site's is that within a sphere whose radius is about 0.4 of its atom's shortest bond.", "A label such as Sc1 counts that element's sites, in the structure's order."], "caution": "Some of these results are doubtful; see the notes after them.", "values": {"magnetic_order": "antiferromagnetic", "kind_of_order_is_decided_in_this_method": true, "net_moment_μB_per_formula_unit": 0.0, "site_moments_μB": {"Sc1": [0.21, -0.21], "Sc2": [0.27, -0.27]}, "list_of_orders": [{"order": "the ground state's order (spins opposed in half of the Sc1–Sc1 pairs at 3.54 Å and none of the Sc1–Sc2 pairs at 3.72 Å)", "energy_meV_per_magnetic_atom": -7.3}, {"order": "parallel spins (0.4 μB on Y)", "energy_meV_per_magnetic_atom": 0}, {"order": "parallel spins (0.2 μB on only 1/3 of the Sc)", "energy_meV_per_magnetic_atom": 10.9}]}, "structure": {"cell": {"a": 3.54, "c": 12.115}, "sites": [["Y", "1a", 0, 0, 0], ["Sc", "1d", 0.5, 0.5, 0.5], ["Sc", "2h", 0.5, 0.5, 0.1935], ["Mg", "2g", 0, 0, 0.3481]], "relaxed_in": "r²SCAN", "starting_structure": "a calculated one from the Alexandria database"}, "ground_state": {"method": "r²SCAN", "program": "dft", "energy_above_hull_meV_per_atom": 56}, "notes_on_the_results": {"notes": ["By their coarse meshes of k-points, the list's energies can be several meV off.", "Spins are opposed in half of the Sc1–Sc1 pairs at 3.54 Å and in half of the Sc2–Sc2 pairs at 3.54 Å. The spins form alternating (100) layers, 3.5 Å apart. DFT often gives a metal weak moments that the real one lacks, so this one's may not be real.", "This is the lowest state found from 13 collinear starts. The list's distances and energies, per Sc, are from rougher runs with fewer k-points, on the structure relaxed from parallel spins. With the two compared states relaxed and with the full k-points, this state lies 8.2 meV per Sc below parallel spins. The list leaves out the state without moments, which lies at +11.7.", "In its magnetic order, a distortion strains the crystal by up to 0.6%, which is averaged out in the structure that is given."]}}